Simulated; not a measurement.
{"formula": "Zr4Ge2CN", "space_group": "P-3m1", "property": "optical response and colour of a metal", "method": {"name": "r²SCAN", "program": "dft", "known_error": "In our tests on 21 metals, its reflectance near 633 nm missed the measured one by 4 percentage points in the median, but by 19 to 28 in copper, TiN and AuAl₂, and in an earlier test by 38 in VN."}, "notes": ["The spectrum is that of independent particles, without local fields or spin–orbit coupling. The free electrons' damping isn't calculated, but taken as 0.1 eV. The transitions between bands are smeared by 0.1 eV, and their lifetimes, which would smooth peaks and dips, are left out.", "A reflectance is a flat surface's at normal incidence, and the colour is that of its mirror reflection in daylight. They and ε are means over polarisations. The film is free-standing and has that mean ε, and the sunlight is AM1.5G. The sphere is far smaller than the wavelength, and a value for a range is a mean over photon energy. The dip is the lowest clear local minimum from 390 to 750 nm, and its place is only rough.", "The lowest plasmon is taken as the first energy at which ε₁ rises through zero with an ε₂ under 2, or under 5 if that zero is sharp. The strongest peak of energy loss can lie far higher. Over 8 eV ε₁ often grazes zero, so the plasmon can be many eV wide, and another zero could have counted. Its energy hasn't been tested against measurement."], "values": {"unscreened_plasma_energy_of_free_electrons_eV": 5.04, "least_unscreened_plasma_energy_over_polarisations_eV": 3.75, "polarisation_of_plasmon_and_onset": "across c", "lowest_plasmon_eV": 18.26, "interband_onset_eV": null, "reflectance_percent": {"450 nm": 52, "550 nm": 49, "633 nm": 49, "650 nm": 50}, "permittivity_at_633_nm": {"ε1": 1.8, "ε2": 17}, "dip_in_reflectance": {"wavelength_nm": 610, "reflectance_percent": 49}, "interband_ε2": {"0.5 eV": 48, "0.75 eV": 34, "1 eV": 26, "1.25 eV": 21, "1.5 eV": 19, "2 eV": 17, "3 eV": 14, "5 eV": 7.5}, "colour_CIELAB": {"L*": 76, "a*": -1, "b*": -2, "C*": 3}, "sunlight_absorbed_by_an_opaque_piece_percent": 42, "daylight_through_a_10_nm_film_percent": 25, "width_of_hyperbolic_range_eV": 0.0, "absorption_of_a_small_sphere_in_water_um2_per_um3": {"400 to 700 nm": 14, "700 to 1350 nm": 6.5}, "mean_interband_ε2_from_800_to_2500_nm": 28}, "structure": {"cell": {"a": 3.313, "c": 13.629}, "sites": [["Zr", "2d", "1/3", "2/3", 0.0943], ["Zr", "2d", "1/3", "2/3", 0.4085], ["Ge", "2d", "1/3", "2/3", 0.7482], ["C", "1a", 0, 0, 0], ["N", "1b", 0, 0, 0.5]], "relaxed_in": "r²SCAN", "starting_structure": "a calculated one from the Open Quantum Materials Database"}, "ground_state": {"method": "r²SCAN", "program": "dft", "energy_above_hull_meV_per_atom": 115, "magnetic_order": "none"}, "notes_on_the_results": {"notes": ["The free electrons' plasma energy is 5.04 eV (5.6 across c and 3.7 along c). The plasmon is given for light polarised across c, where the crystal conducts best. That polarisation's ε₁ first rises through zero at 2.20 eV, but with an ε₂ of 19 that is too damped to count as a plasmon. The lowest zero that is sharp, or has little loss, is the plasmon at 18.26 eV.", "For light polarised across c, the ε₂ of the transitions between bands is already over 1 at 0.3 eV, the lowest energy that is looked at, so no onset is given. A clear window, in which it stays under 1 just above the plasmon, is looked for only where the plasmon lies under 5 eV.", "At 633 nm, by axis, ε is −0.69 + 19i across c and 6.6 + 13i along c. Depending on the polarisation, it reflects 54% across c and 40% along c, a contrast of 13 points by the unrounded values.", "The absorption of a small sphere of it in water has no strong, clear peak between 0.5 and 5 eV, but rises to 59 μm² per μm³ by 5 eV. The sphere's plasmon needs ε₁ near −3.5 and a small ε₂.", "From 4.37 eV to 6.24 eV, ε₁ is negative for one polarisation and positive for another, and that is the widest of several such stretches. But to count as hyperbolic it has to be larger in size than ε₂ in both, and no such range is 0.05 eV wide. Within that stretch it comes nearest at 4.96 eV, where ε is −1.0 + 7.4i across c and 2.1 + 8.3i along c."]}, "run_times": {"this_property": ["r²SCAN single point with independent-particle optics (8 atoms, 676 k-points, 104 bands, k·p interpolation between the k-points): 37 s on 4 vCPUs (AMD EPYC)."]}}